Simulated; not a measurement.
{"title": "Selective deposition: binding and first reactions of AsH₃ [arsine] on amorphous SiO₂ with 4.1 OH per nm²", "notation": "A star marks what is bound to the surface.", "series": [{"series": "Selective deposition: AsH₃ [arsine] on each surface", "what_changes": "the surface"}, {"series": "Selective deposition: each precursor on amorphous SiO₂ with 4.1 OH per nm²", "what_changes": "the precursor"}], "method": {"slab": "The slab was cut from a glass that the learned potential PET-MAD-S 1.6 quenched from the melt, and that r²SCAN+rVV10 relaxed to zero stress. Its lower part is held, and the cut bonds there are capped with H or OH. That potential chose which silanols to condense, and annealed the top, and r²SCAN+rVV10 then chose among several forms. For this record DFT relaxed all but the 34 held atoms of the slab's 101 (Si₂₉H₁₂O₆₀), in a periodic cell of 12.05 by 12.04 Å at 91° (1.45 nm²) that is 27.5 Å high.", "dft": "Plane-wave PAW DFT, with a cutoff of 540 eV (around which the plane waves fade out), the Γ point alone, Gaussian smearing of 0.01 eV and a dipole correction. Each gas is one molecule in a box, at the same cutoff. Structures were converged on r²SCAN+rVV10's own forces, to 0.03 eV/Å unless a doubt says otherwise, by our optimiser, in which a learned potential only chooses the next point. Each energy is then a single point with a search for lower electronic states, magnetic ones included. The values in HSE06-D3(BJ), optB88-vdW, rev-vdW-DF2 and ωB97M-V are such single points on r²SCAN+rVV10's structures, and not those methods' own minima or saddles.", "search_for_poses": "Poses of the whole molecule were proposed by the learned potential PET-MAD-S 1.6.0 and another learned potential, from 208 starts and by brief heating. DFT relaxed 6 of the lowest. The bound state is the lowest that stayed whole, of those and of the reactions' own starts, and a lower one may exist.", "search_for_reactions": "The sorts of reaction were chosen by rule, from the molecule's groups and the face's sites. Each was searched with the potential PET-MAD (PET-MAD-S 1.6, learned from r²SCAN without spin), with D3(BJ) added, from many docked starts at a few sites of each kind and from the lowest poses, by climbing from half-made bonds and by driving them. A second search with a learned potential proposed further paths. DFT followed the likeliest paths of the likeliest sorts, going by their tops and by how firmly their products are held. A product is its own path's, and a lower one may lie at another site. A saddle has a negative curvature in DFT, and was followed down on both sides. No barrier was searched for between the gas, the bound state and a path's own start. A lower path, or another reaction altogether, may exist.", "warnings": "The optimiser's points go through the program's interface for dynamics, which can warn of a trajectory's energy whenever the search jumps to an unrelated structure. A real change of electronic state at a given structure shows against its single point, and is then listed as a doubt.", "states": "All of these are r²SCAN+rVV10's, unless a key names another method. An atom's number is its place in the cell, and a bonded neighbour is any atom within about 1.3 times the sum of the covalent radii, which at a saddle can be a mere contact. Energies count from the surface before the step, with any arriving gas far away. An imaginary wavenumber is from DFT's curvature along a direction that the optimiser's model gave, so its size is a lower limit. A slab's gap and edges are those of the whole thin slab at its k-points, surface states and underside included, so they aren't the material's own. Where a molecule has no bound empty level, its LUMO is a state of its box. The dipole is the whole cell's, and is positive where its positive end is on top. Lists of vibrations hold the other atoms still, and so can give a smaller imaginary one. Positions are those of the molecule and the atoms that hold it, with the vacuum along +z."}, "known_errors": ["This method's transition states missed our check against measurements: r²SCAN+rVV10 put 18 of 19, mostly of small molecules on silicon and metals, lower against the gas than experiments do, and was off by 0.38 eV on average (76% of their mean size, or 3.7 decades in a rate at 250 °C), and rev-vdW-DF2 by 0.30 eV (59%). A second check judged r²SCAN+rVV10's mean errors by pass marks that we fixed beforehand. Its measurements are mostly of small molecules, and its desorptions mostly of weakly bound ones, near 200 K. The 55 free-energy barriers to desorption from metals were 22% off, mostly too high, which passes, but is no better than guessing one value for all (rev-vdW-DF2 was 30% off, mostly too low, and misses). Without Au and Ag r²SCAN+rVV10's error is 32%, which would miss. The 31 on bare oxides and graphite were 18% off, which passes (rev-vdW-DF2 was 29% off, and misses). The 20 prefactors of desorption were 1.5 decades off, mostly too high, which only just passes, but is no better than guessing one value for all. The 16 free-energy barriers to a first reaction on metals were 26% off, mostly too low, which misses (rev-vdW-DF2 was 26% off, mostly too low, and misses). The 14 free-energy barriers to a layer's decomposition on metals were 51% off, mostly too high, which misses, and is no better than guessing one value for all (rev-vdW-DF2 was 50% off, and misses). The worst was four times too high, in a perfect layer that left its fragments no free site, and 3 more layers gave no value. The 10 chances that a precursor reacts at a collision were 4.2 decades off, too high in 8, which misses, and is no better than guessing one value for all (rev-vdW-DF2 was 4.0 decades off, too high in 8, and misses). About half of those references are our estimates from the dose that saturates a face, whereas the calculation is for its best site. The 12 chances that H₂ or CH₄ reacts at a collision with a metal were 1.6 decades off, too high in 12, which passes (rev-vdW-DF2 was 1.0 decades off, too high in 10, and passes). The 43 full layers' densities were 27% off, which misses. On metals the outcome was right for 42 of 43 molecules that react on heating, and 18 of 27 that leave whole, which misses. Another 5 of its slowest cases hadn't ended. No rate was checked for a precursor of Mo, Ru or Hf, on a native oxide, or for any precursor on a layer.", "In r²SCAN+rVV10, 39 bound states moved by 0.02 eV on average (1% of the binding), and by 0.2 eV at most. The tops of 34 fastest reactions moved by 0.11 eV (11% of the barrier): four were lower by 0.1 to 0.5 eV, and three were higher, the worst by 0.8 and 1.2 eV. Once a slower reaction's top fell by 0.5 eV, which made it the fastest. Both searches share their potentials and their rules for sites, so they can miss the same path.", "Outside the rates, energies are electronic ones, extrapolated to no smearing, with no zero-point, thermal or entropy terms and no spin–orbit coupling. They hold for this slab and coverage, and the slab's size wasn't varied for this case.", "The face is one ideal slab, without steps, defects or impurities other than any that its description names, and it carries one such molecule in each cell.", "These are calculated steps on ideal slabs, and no forecast of whether or where a film grows, even where the methods agree. A rule that we built on such steps called 22 of 50 published cases of selective deposition rightly (44%), where always saying “no selectivity” gets 25.", "The SiO₂ slab isn't in its lowest form. The values here count from the slab as it was prepared, unless they say otherwise."], "doubts": ["This is one patch of 1.5 nm² of one glass, whose sites differ from each other and from other patches'. It has strained small rings, and hollows about 5 Å deep."], "binding": {"value": {"quantity": "adsorption energy, which is negative where it binds. With its sign turned it's the barrier to desorption, if none lies in the way of adsorption", "eV": {"r²SCAN+rVV10": -0.42, "HSE06-D3(BJ)": -0.53, "optB88-vdW": -0.5, "rev-vdW-DF2": -0.4, "ωB97M-V": -0.43}, "agreement": "The slab's 5 methods with dispersion agree on the sign, and span 0.13 eV, or 31% of r²SCAN+rVV10's value."}, "relaxed_poses_above_the_lowest_in_r²SCAN+rVV10_eV": "0.00, 0.00, 0.00, 0.00, 0.00, 0.01. These are the relaxations' own energies, before any search for a lower magnetic state.", "held_by": "1 hydrogen bond between its As and the face's H", "shortest_distances_Å": {"its As to the face's H": 2.42}, "states": {"the surface alone": {"bonded_neighbours_Å": {"O92": "H93 0.96, Si71 1.62", "H101": "O100 0.96"}, "bader_charges_e": {"O92": -1.44, "H101": 0.62}, "gap_eV": {"r²SCAN+rVV10": 6.22, "HSE06-D3(BJ)": 7.34}, "band_edges_from_the_vacuum_eV": {"r²SCAN+rVV10": {"highest_filled": -8.15, "lowest_empty": -1.93}, "HSE06-D3(BJ)": {"highest_filled": -9.09, "lowest_empty": -1.75}}, "dipole_e_Å": -0.49}, "the free molecule": {"bonded_neighbours_Å": {"As102": "H104 1.52, H105 1.52, H103 1.52"}, "bader_charges_e": {"As102": 0.75}, "homo_lumo_gap_eV": {"r²SCAN+rVV10": 6.8, "HSE06-D3(BJ)": 6.86}}, "the bound molecule": {"bonded_neighbours_Å": {"O92": "H93 0.96, Si71 1.62", "H101": "O100 0.98", "As102": "H105 1.50, H104 1.51, H103 1.51"}, "bader_charges_e": {"O92": -1.44, "H101": 0.61, "As102": 0.74, "sum over the atoms from the gas": 0.06}, "gap_eV": {"r²SCAN+rVV10": 5.66, "HSE06-D3(BJ)": 6.31}, "dipole_e_Å": -0.47}}, "vibrations": {"method": "r²SCAN+rVV10, harmonic, with imaginary wavenumbers written as negative", "moving_atoms": "H3As", "zero_point_energy_less_the_reactants_eV": 0.05, "wavenumbers_per_cm": [2267, 2235, 2219, 1013, 1010, 912, 202, 171, 142, 58, 41, 28]}, "positions_Å": "Si71 10.30 0.70 14.47; O92 11.25 0.94 15.76; H93 11.09 0.42 16.55; O100 11.10 5.32 15.83; H101 11.84 4.69 15.88; As102 13.75 3.20 15.86; H103 15.18 3.67 15.71; H104 14.05 2.35 17.07; H105 13.91 2.06 14.89"}, "reactions": [{"sort": "loss of a proton from its As–H to the face's O", "equation": "AsH₃ → AsH₂* + H*, with the H going to the face's O, opening one of the face's Si–O bonds", "reacting_bonds": {"where_the_path's_search_began": "with the molecule's H brought to an O atom bonded to two Si, and its As to a Si atom bonded to four O, across the bond between those", "bonds_to_form": ["H103–O80", "As102–Si75"], "bonds_to_break": ["As102–H103", "O80–Si75"]}, "outcome": "One saddle was found on the path.", "values": [{"quantity": "barrier, from the bound molecule to the highest saddle", "eV": {"r²SCAN+rVV10": 2.23, "HSE06-D3(BJ)": 2.24, "optB88-vdW": 2.26, "rev-vdW-DF2": 2.16, "ωB97M-V": 2.38}, "agreement": "The slab's 5 methods with dispersion span 0.22 eV, or 10% of r²SCAN+rVV10's value."}, {"quantity": "energy of the highest saddle, from the reactants apart", "eV": {"r²SCAN+rVV10": 1.81, "HSE06-D3(BJ)": 1.71, "optB88-vdW": 1.76, "rev-vdW-DF2": 1.76, "ωB97M-V": 1.96}, "agreement": "The slab's 5 methods with dispersion agree on the sign, and span 0.25 eV, or 14% of r²SCAN+rVV10's value."}, {"quantity": "reaction energy with all the products on the surface, from the reactants apart", "eV": {"r²SCAN+rVV10": 0.62, "HSE06-D3(BJ)": 0.53, "optB88-vdW": 0.6, "rev-vdW-DF2": 0.67, "ωB97M-V": 0.65}, "agreement": "The slab's 5 methods with dispersion agree on the sign, and span 0.14 eV, or 23% of r²SCAN+rVV10's value."}], "states": [{"state": "the path's start", "is": "a minimum", "energy_eV": -0.31, "lengths_Å": {"H103–O80": 3.35, "As102–Si75": 5.03, "As102–H103": 1.51, "O80–Si75": 1.63}, "bonded_neighbours_Å": {"Si75": "O73 1.61, O64 1.62, O80 1.63, O89 1.64", "O80": "Si75 1.63, Si79 1.64", "As102": "H103 1.51, H105 1.51, H104 1.51", "H103": "As102 1.51"}, "bader_charges_e": {"Si75": 3.35, "O80": -1.67, "As102": 0.72, "H103": -0.22, "sum over the atoms from the gas": 0.04}, "gap_eV": {"r²SCAN+rVV10": 5.57, "HSE06-D3(BJ)": 6.22}, "dipole_e_Å": -0.44}, {"state": "the saddle", "is": "a saddle", "energy_eV": 1.81, "lengths_Å": {"H103–O80": 1.08, "As102–Si75": 2.87, "As102–H103": 2.02, "O80–Si75": 1.78}, "angles_deg": {"As102–H103–O80": 145, "Si75–O80–H103": 92, "H103–As102–Si75": 48, "O80–Si75–As102": 75}, "imaginary_wavenumber_per_cm": 531, "bonded_neighbours_Å": {"Si75": "O73 1.61, O64 1.62, O89 1.67, O80 1.78, As102 2.87", "O80": "H103 1.08, Si79 1.70, Si75 1.78", "As102": "H104 1.51, H105 1.52, Si75 2.87", "H103": "O80 1.08"}, "bader_charges_e": {"Si75": 3.24, "O80": -1.58, "As102": 0.05, "H103": 0.52, "sum over the atoms from the gas": 0.08}, "gap_eV": {"r²SCAN+rVV10": 3.88, "HSE06-D3(BJ)": 4.48}, "dipole_e_Å": -0.73}, {"state": "the path's end", "is": "a minimum", "energy_eV": 0.62, "lengths_Å": {"H103–O80": 0.96, "As102–Si75": 2.34, "As102–H103": 3.82, "O80–Si75": 3.42}, "bonded_neighbours_Å": {"Si75": "O73 1.62, O64 1.64, O89 1.64, As102 2.34", "O80": "H103 0.96, Si79 1.63", "As102": "H105 1.50, H104 1.51, Si75 2.34", "H103": "O80 0.96"}, "bader_charges_e": {"Si75": 2.88, "O80": -1.44, "As102": 0.1, "H103": 0.61, "sum over the atoms from the gas": 0.28}, "gap_eV": {"r²SCAN+rVV10": 5.19, "HSE06-D3(BJ)": 5.84}, "dipole_e_Å": -0.47}], "vibrations_at_its_top": {"method": "r²SCAN+rVV10, harmonic, with imaginary wavenumbers written as negative", "moving_atoms": "H3AsO2Si", "zero_point_energy_less_the_reactants_eV": -0.02, "wavenumbers_per_cm": [2212, 2143, 1955, 975, 924, 904, 797, 686, 634, 590, 569, 525, 440, 382, 346, 291, 159, 125, 87, 53, -476]}, "positions_Å": {"the saddle": "O64 0.00 9.21 13.55; O73 2.29 9.48 14.82; Si75 1.05 8.48 14.56; Si79 -1.01 6.27 14.69; O80 0.06 7.33 15.49; O89 1.81 7.18 13.81; As102 0.04 10.02 16.76; H103 -0.24 8.10 16.20; H104 0.95 9.60 17.88; H105 -1.20 9.44 17.43", "the path's end": "O64 -0.03 9.17 13.57; O73 2.25 9.59 14.73; Si75 1.04 8.52 14.62; Si79 -1.20 5.53 14.52; O80 0.03 5.40 15.58; O89 1.61 7.10 14.02; As102 0.13 8.78 16.77; H103 -0.15 4.99 16.43; H104 1.22 7.97 17.42; H105 -0.85 7.64 16.74"}}, {"sort": "exchange of its H with the face's O–H", "equation": "O–H* + AsH₃ → O–AsH₂* + H₂", "reacting_bonds": {"where_the_path's_search_began": "at an OH bonded to one Si, with that group's own hydrogen", "bonds_to_form": ["H101–H104", "As102–O100"], "bonds_to_break": ["O100–H101", "As102–H104"]}, "outcome": "One saddle was found on the path.", "values": [{"quantity": "barrier, from the bound molecule to the highest saddle", "eV": {"r²SCAN+rVV10": 2.7, "HSE06-D3(BJ)": 2.79, "optB88-vdW": 2.46, "rev-vdW-DF2": 2.47, "ωB97M-V": 2.77}, "agreement": "The slab's 5 methods with dispersion span 0.33 eV, or 12% of r²SCAN+rVV10's value."}, {"quantity": "energy of the highest saddle, from the reactants apart", "eV": {"r²SCAN+rVV10": 2.28, "HSE06-D3(BJ)": 2.26, "optB88-vdW": 1.96, "rev-vdW-DF2": 2.07, "ωB97M-V": 2.34}, "agreement": "The slab's 5 methods with dispersion agree on the sign, and span 0.38 eV, or 17% of r²SCAN+rVV10's value."}, {"quantity": "reaction energy with all the products on the surface, from the reactants apart", "eV": {"r²SCAN+rVV10": 0.22, "HSE06-D3(BJ)": 0.2, "optB88-vdW": 0.01, "rev-vdW-DF2": 0.15, "ωB97M-V": 0.19}, "agreement": "The slab's 5 methods with dispersion agree on the sign, and span 0.21 eV, or 95% of r²SCAN+rVV10's value."}, {"quantity": "reaction energy with the by-product in the gas, from the reactants apart", "eV": {"r²SCAN+rVV10": 0.31, "HSE06-D3(BJ)": 0.31, "optB88-vdW": 0.11, "rev-vdW-DF2": 0.23, "ωB97M-V": 0.28}, "agreement": "The slab's 5 methods with dispersion agree on the sign, and span 0.20 eV, or 65% of r²SCAN+rVV10's value."}, {"quantity": "desorption energy of the by-product, which includes the surface's relaxation afterwards, with no barrier searched for", "eV": {"r²SCAN+rVV10": 0.09, "HSE06-D3(BJ)": 0.11, "optB88-vdW": 0.1, "rev-vdW-DF2": 0.08, "ωB97M-V": 0.09}, "agreement": "The slab's 5 methods with dispersion agree on the sign, and span 0.03 eV, about a value near zero."}], "states": [{"state": "the saddle", "is": "a saddle", "energy_eV": 2.28, "lengths_Å": {"H101–H104": 0.82, "As102–O100": 2.27, "O100–H101": 1.68, "As102–H104": 1.89}, "angles_deg": {"O100–H101–H104": 155, "As102–H104–H101": 78, "H101–O100–As102": 55, "H104–As102–O100": 72}, "imaginary_wavenumber_per_cm": 627, "bonded_neighbours_Å": {"O100": "Si79 1.60, As102 2.27", "H101": "H104 0.82, As102 1.90", "As102": "H105 1.52, H103 1.55, H104 1.89, H101 1.90, O100 2.27", "H104": "H101 0.82, As102 1.89"}, "bader_charges_e": {"O100": -1.5, "H101": 0.18, "As102": 1.14, "H104": -0.08}, "gap_eV": {"r²SCAN+rVV10": 3.71, "HSE06-D3(BJ)": 4.67}, "dipole_e_Å": -0.3}, {"state": "the path's end", "is": "a minimum", "energy_eV": 0.22, "lengths_Å": {"H101–H104": 0.75, "As102–O100": 1.83, "O100–H101": 3.78, "As102–H104": 3.38}, "bonded_neighbours_Å": {"O100": "Si79 1.63, As102 1.83", "H101": "H104 0.75", "As102": "H103 1.52, H105 1.53, O100 1.83", "H104": "H101 0.75"}, "bader_charges_e": {"O100": -1.46, "H101": 0.03, "As102": 1.16, "H104": -0.03}, "gap_eV": {"r²SCAN+rVV10": 5.45, "HSE06-D3(BJ)": 6.28}, "dipole_e_Å": -0.45}, {"state": "the surface after the step", "is": "a minimum", "lengths_Å": {"As102–O100": 1.83}, "bonded_neighbours_Å": {"O100": "Si79 1.63, As102 1.83", "As102": "H103 1.52, H105 1.53, O100 1.83"}, "bader_charges_e": {"O100": -1.47, "As102": 1.15}, "gap_eV": {"r²SCAN+rVV10": 5.44, "HSE06-D3(BJ)": 6.26}, "band_edges_from_the_vacuum_eV": {"r²SCAN+rVV10": {"highest_filled": -7.72, "lowest_empty": -2.29}, "HSE06-D3(BJ)": {"highest_filled": -8.24, "lowest_empty": -1.99}}, "dipole_e_Å": -0.46}]}], "rates": {"about": "Rates are by transition-state theory, from each named method's energies on r²SCAN+rVV10's structures, with a value for each temperature. The spread is the range of the methods' logarithms. rev-vdW-DF2 and optB88-vdW are close kin, so their agreement shows little. Gases are ideal, with their translation, rigid rotation, symmetry number and spin. Calculated vibrations are r²SCAN+rVV10's harmonic ones, of the whole molecule and of the surface's light atoms that it engages. A small imaginary one counts as real, and any under 50 cm⁻¹ is raised to that. Estimated vibrations come from a rule of ours, which turns a gas's rigid motions into soft vibrations and is fitted to calculated ones, so their prefactors are only typical ones. On 919 calculated states, most of them outside that fit, it misses the free energy's thermal part by 12% on average (about 13-fold in a rate at 280 °C), and by far more with bulky ligands, so it's shifted to match a like calculated state where there is one. Every site is taken to cover 0.2 nm², to match the calculated one, to ignore its neighbours and to trap each molecule that strikes it while it's empty. Desorption follows from that by detailed balance. “At once” marks a constant over kT/h, about 10¹³ s⁻¹, where this theory fails and no spread is given. A reaction's rate is how fast an unreacted site is converted for good, if that were its only reaction. A product can fall back until its by-product leaves, or until a further step uses it up, which is assumed to take a second. Only the time that a site spends unreacted is counted, so a rate can exceed that step's. The rate includes the wait for a molecule, so it can't exceed the collisions, and methods that all reach that limit may still differ on the barrier. Tunnelling, other conformers and a weakly bound molecule's free gliding are left out, so the spread isn't the whole error. These are single steps on an ideal face, and not rates of growth.", "celsius": [150, 250, 350, 450], "gas_pressure_Pa": 10, "log10_collisions_with_a_site_per_second": [4.5, 4.4, 4.4, 4.3], "the_whole_molecule": {"vibrations": "calculated", "entropy_of_adsorption_J_per_mol_K_at_250_C_and_1_bar": -123, "desorption": {"log10_prefactor_per_second_at_250_C": 14.6, "arrhenius_activation_energy_eV_at_250_C": {"r²SCAN+rVV10": 0.3, "rev-vdW-DF2": 0.28, "optB88-vdW": 0.38, "HSE06-D3(BJ)": 0.41, "ωB97M-V": 0.3}, "log10_rate_constant_per_second": {"r²SCAN+rVV10": [11.0, 11.7, 12.2, 12.5], "rev-vdW-DF2": [11.2, 11.9, 12.3, 12.6], "optB88-vdW": [10.1, 11.0, 11.6, 11.9], "HSE06-D3(BJ)": [9.7, 10.6, 11.3, 11.7], "ωB97M-V": [11.0, 11.7, 12.1, 12.4], "spread": [1.5, 1.3, 1.0, 0.9]}}, "log10_share_of_sites_taken_if_it_did_not_react": {"r²SCAN+rVV10": [-6.5, -7.3, -7.8, -8.1], "rev-vdW-DF2": [-6.8, -7.5, -7.9, -8.3], "optB88-vdW": [-5.7, -6.6, -7.2, -7.6], "HSE06-D3(BJ)": [-5.2, -6.2, -6.9, -7.3], "ωB97M-V": [-6.5, -7.3, -7.8, -8.1], "spread": [1.6, 1.3, 1.0, 1.0]}}, "reactions": [{"equation": "AsH₃ → AsH₂* + H*, with the H going to the face's O, opening one of the face's Si–O bonds", "note": "By r²SCAN+rVV10 at 250 °C its product mostly falls back, so its rate rests on the assumed further step, and would be higher if that is quicker.", "vibrations": "calculated", "over_its_transition_state_from_the_bound_molecule": {"log10_prefactor_per_second_at_250_C": 12.0, "arrhenius_activation_energy_eV_at_250_C": {"r²SCAN+rVV10": 2.18, "rev-vdW-DF2": 2.11, "optB88-vdW": 2.2, "HSE06-D3(BJ)": 2.19, "ωB97M-V": 2.33}, "log10_rate_constant_per_second": {"r²SCAN+rVV10": [-13.9, -9.0, -5.6, -3.2], "rev-vdW-DF2": [-13.1, -8.3, -5.0, -2.7], "optB88-vdW": [-14.2, -9.2, -5.8, -3.3], "HSE06-D3(BJ)": [-14.0, -9.0, -5.7, -3.2], "ωB97M-V": [-15.7, -10.4, -6.8, -4.2], "spread": [2.6, 2.1, 1.8, 1.5]}}, "log10_reverse_rate_constant_per_second": {"r²SCAN+rVV10": [-0.2, 2.2, 3.8, 5.0], "rev-vdW-DF2": [0.9, 3.1, 4.6, 5.7], "optB88-vdW": [0.1, 2.4, 4.0, 5.2], "HSE06-D3(BJ)": [0.0, 2.4, 4.0, 5.2], "ωB97M-V": [-1.6, 1.1, 2.9, 4.2], "spread": [2.5, 2.0, 1.7, 1.5]}, "log10_rate_of_first_reaching_its_product_per_site_per_second": {"r²SCAN+rVV10": [-20.5, -16.3, -13.4, -11.3], "rev-vdW-DF2": [-19.8, -15.8, -13.0, -10.9], "optB88-vdW": [-19.9, -15.8, -13.0, -10.9], "HSE06-D3(BJ)": [-19.2, -15.3, -12.5, -10.6], "ωB97M-V": [-22.2, -17.7, -14.6, -12.3], "spread": [3.0, 2.4, 2.1, 1.7]}, "log10_rate_per_site_per_second_if_it_were_the_only_reaction": {"r²SCAN+rVV10": [-20.7, -18.5, -17.2, -16.3], "rev-vdW-DF2": [-20.8, -18.9, -17.6, -16.6], "optB88-vdW": [-20.2, -18.2, -17.0, -16.1], "HSE06-D3(BJ)": [-19.5, -17.6, -16.5, -15.7], "ωB97M-V": [-22.2, -18.8, -17.5, -16.5], "spread": [2.7, 1.3, 1.1, 0.9]}}, {"equation": "O–H* + AsH₃ → O–AsH₂* + H₂", "vibrations": "calculated and estimated", "over_its_transition_state_from_the_bound_molecule": {"log10_prefactor_per_second_at_250_C": 12.0, "arrhenius_activation_energy_eV_at_250_C": {"r²SCAN+rVV10": 2.7, "rev-vdW-DF2": 2.47, "optB88-vdW": 2.46, "HSE06-D3(BJ)": 2.79, "ωB97M-V": 2.77}, "log10_rate_constant_per_second": {"r²SCAN+rVV10": [-20.2, -14.0, -9.8, -6.8], "rev-vdW-DF2": [-17.4, -11.8, -8.0, -5.2], "optB88-vdW": [-17.3, -11.7, -7.9, -5.1], "HSE06-D3(BJ)": [-21.2, -14.9, -10.6, -7.4], "ωB97M-V": [-21.0, -14.7, -10.4, -7.3], "spread": [3.9, 3.2, 2.7, 2.3]}}, "log10_reverse_rate_constant_per_second": {"r²SCAN+rVV10": [-10.8, -6.0, -2.8, -0.4], "rev-vdW-DF2": [-9.1, -4.7, -1.6, 0.6], "optB88-vdW": [-9.5, -5.0, -1.9, 0.4], "HSE06-D3(BJ)": [-10.8, -6.0, -2.8, -0.4], "ωB97M-V": [-12.0, -7.0, -3.6, -1.1], "spread": [2.9, 2.3, 2.0, 1.7]}, "desorption_of_its_by_product": "at once", "log10_chance_that_a_colliding_molecule_reacts_before_it_leaves": {"r²SCAN+rVV10": [-31.2, -25.7, -22.0, -19.3], "rev-vdW-DF2": [-28.7, -23.7, -20.3, -17.8], "optB88-vdW": [-27.4, -22.7, -19.4, -17.1], "HSE06-D3(BJ)": [-30.9, -25.5, -21.8, -19.1], "ωB97M-V": [-31.9, -26.4, -22.5, -19.7], "spread": [4.5, 3.7, 3.1, 2.6]}, "log10_rate_per_site_per_second_if_it_were_the_only_reaction": {"r²SCAN+rVV10": [-26.7, -21.3, -17.6, -14.9], "rev-vdW-DF2": [-24.2, -19.3, -15.9, -13.5], "optB88-vdW": [-22.9, -18.3, -15.1, -12.7], "HSE06-D3(BJ)": [-26.4, -21.1, -17.4, -14.8], "ωB97M-V": [-27.5, -21.9, -18.1, -15.4], "spread": [4.6, 3.6, 3.0, 2.7]}}]}, "run_times": ["placing of the adsorbate's starts, by geometry alone: 3 s on 4 vCPUs (AMD EPYC).", "relaxations with a learned potential, and not DFT, 2 runs (105 atoms): 3 to 24 s each on one shared H100.", "anneals by molecular dynamics, and relaxations with a learned potential, and not DFT, 3 runs (103 to 105 atoms): 31 to 72 s each on one shared H100.", "search for poses with the learned potential PET-MAD-S 1.6.0 and D3 (105 atoms): 1,391 s on 16 vCPUs (AMD EPYC).", "r²SCAN+rVV10 relaxation, with the learned potential PET-MAD choosing the steps, 12 runs (101 to 105 atoms): 34 to 247 s each on 16 vCPUs (AMD EPYC, Intel Xeon).", "r²SCAN+rVV10 single point, with a search for lower electronic states, 13 runs (101 to 105 atoms): 39 to 212 s each on 16 vCPUs (AMD EPYC, Intel Xeon).", "r²SCAN+rVV10 relaxation of a molecule in the DFT code, with the learned potential PET-MAD choosing the steps, 2 runs (2 to 4 atoms): 51 to 53 s each on 8 vCPUs (Intel Xeon).", "r²SCAN+rVV10 single point of a molecule in the DFT code, with a search for lower electronic states, 2 runs (2 to 4 atoms): 44 to 74 s each on 8 vCPUs (Intel Xeon).", "search for the step's paths with the learned potential PET-MAD and D3(BJ), 2 runs (105 atoms): 4,036 to 5,675 s each on 16 vCPUs (AMD EPYC).", "first guesses at the step's saddles with the learned potential PET-MAD and D3(BJ), 2 runs (105 atoms): 346 to 485 s each on 16 vCPUs (AMD EPYC).", "searches for saddles and their ends with a learned potential, and not DFT, 6 runs (105 atoms): 39 to 229 s each on one shared H100.", "turning groups about their bonds, with no energies, 2 runs: 2 to 4 s each on 4 vCPUs (AMD EPYC, Intel Xeon).", "checks of the proposed structures with the learned potential PET-MAD and D3(BJ), 2 runs (105 atoms): 91 to 356 s each on 8 vCPUs (AMD EPYC, Intel Xeon).", "r²SCAN+rVV10 search for saddles and their ends in the DFT code, with the learned potential PET-MAD choosing the steps, 2 runs (105 atoms): 592 to 1,965 s each on 32 vCPUs (AMD EPYC, Intel Xeon).", "rev-vdW-DF2 single point of a molecule in the DFT code, with a search for lower electronic states, 2 runs (2 to 4 atoms): 45 to 56 s each on 8 vCPUs (Intel Xeon).", "optB88-vdW single point of a molecule in the DFT code, with a search for lower electronic states, 2 runs (2 to 4 atoms): 11 to 31 s each on 8 vCPUs (AMD EPYC, Intel Xeon).", "HSE06-D3(BJ) single point of a molecule in the DFT code, with a search for lower electronic states, 2 runs (2 to 4 atoms): 11 to 61 s each on 8 vCPUs (AMD EPYC, Intel Xeon).", "ωB97M-V single point of a molecule in the DFT code, with a search for lower electronic states, 2 runs (2 to 4 atoms): 34 to 173 s each on 8 vCPUs (AMD EPYC, Intel Xeon).", "rev-vdW-DF2 single point, with a search for lower electronic states, 2 runs (101 to 105 atoms): 26 to 59 s each on 16 vCPUs (AMD EPYC, Intel Xeon).", "optB88-vdW single point, with a search for lower electronic states, 2 runs (101 to 105 atoms): 36 to 44 s each on 16 vCPUs (AMD EPYC).", "HSE06-D3(BJ) single point, with a search for lower electronic states (101 atoms): 13 s on one H200.", "ωB97M-V single point, with a search for lower electronic states (101 atoms): 24 s on one H200.", "rev-vdW-DF2 single points on 3 structures in the DFT code, with a search for lower electronic states (105 atoms): 89 s on 16 vCPUs (AMD EPYC).", "optB88-vdW single points on 3 structures in the DFT code, with a search for lower electronic states (105 atoms): 113 s on 16 vCPUs (AMD EPYC).", "HSE06-D3(BJ) single points on 3 structures in the DFT code, with a search for lower electronic states (105 atoms): 463 s on 16 vCPUs (AMD EPYC).", "ωB97M-V single points on 3 structures in the DFT code, with a search for lower electronic states (105 atoms): 4,221 s on 16 vCPUs (Intel Xeon).", "rev-vdW-DF2 single points on 4 structures in the DFT code, with a search for lower electronic states (105 atoms): 321 s on 16 vCPUs (Intel Xeon).", "optB88-vdW single points on 4 structures in the DFT code, with a search for lower electronic states (105 atoms): 210 s on 16 vCPUs (Intel Xeon).", "HSE06-D3(BJ) single points on 4 structures in the DFT code, with a search for lower electronic states (105 atoms): 568 s on 16 vCPUs (AMD EPYC).", "ωB97M-V single points on 4 structures in the DFT code, with a search for lower electronic states (105 atoms): 5,223 s on 16 vCPUs (Intel Xeon).", "r²SCAN+rVV10 force constants by finite differences in the DFT code, 5 runs (101 to 105 atoms): 255 to 1,052 s each on 16 vCPUs (AMD EPYC, Intel Xeon).", "r²SCAN+rVV10 force constants by finite differences in the DFT code (4 atoms): 274 s on 8 vCPUs (Intel Xeon).", "HSE06-D3(BJ) single point, with a search for lower electronic states (105 atoms): 171 s on 16 vCPUs (AMD EPYC).", "ωB97M-V single point, with a search for lower electronic states (105 atoms): 1,628 s on 16 vCPUs (Intel Xeon)."]}